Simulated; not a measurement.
{"formula": "Sr2Mg3Ga2", "space_group": "C2/m", "property": "orbital make-up of the electronic states", "method": {"name": "r²SCAN, with Löwdin's projections of the states", "program": "our DFT code", "known_error": "In our tests on 61 crystals, our DFT code and VASP agreed within 0.05 eV on a centre and 1 point on a share nine times in ten, but another choice of orbitals often changes a share by 10 to 60% of itself, and typically moves a centre by 0.1 eV, or by 0.3 for an early metal's d and 0.7 for a metal's p."}, "notes": ["Our DFT code projects the states on free atoms' orbitals, made orthogonal by Löwdin's method, and our own script averages over energy, so counts and shares are approximate.", "A shell's centre is the mean energy of the middle 80% of its filled states, over all its element's atoms, and its marks are the means around their 10% and 90% points. Its count includes its share of the bonds, so a formally empty shell has one too.", "Energies are from the Fermi level, and states are counted down to −17 eV. A shell may have gaps between its marks, so its centre is a mean and needn't be a level. Weight in a distant band can pull a mark far out, and the centre too.", "Densities of states are of both spins, and are converged to about 5%, except beside narrow peaks and in dips. Those at the Fermi level are averaged over about 0.1 eV, so beside a steep edge they take in its tail.", "The rest of the states lies in shells that aren't named, such as most elements' outer s, or in no orbital, as between the atoms. Most metals' empty p shells aren't projected on, so their neighbours' counts and shares take in part of that weight.", "The empty d shell of Sr is projected on for the shares, and not for the counts.", "The d shell of Sr is wide enough to take in part of the neighbours' states, so its weight at the Fermi level can be too high."], "structure": {"cell": {"a": 11.74, "b": 4.594, "c": 7.797, "beta": 115.43}, "sites": [["Sr", "4i", 0.3589, 0, 0.223], ["Mg", "2a", 0, 0, 0], ["Mg", "4i", 0.1359, 0, 0.4296], ["Ga", "4i", 0.3557, 0, 0.7846]], "relaxed_in": "r²SCAN", "starting_structure": "a calculated one from the Alexandria database"}, "values": {"filled_shells": {"Ga 4s": {"electrons_per_atom": 1.7, "centre_eV": -6.0, "lower_mark_eV": -7.4, "upper_mark_eV": -2.3}, "Ga 4p": {"electrons_per_atom": 3.5, "centre_eV": -1.73, "lower_mark_eV": -3.8, "upper_mark_eV": -0.4}}, "states_at_the_fermi_level_per_eV_per_atom": 0.5, "mean_states_per_eV_per_atom_in_ranges_from_the_fermi_level": {"−1.5 to 0 eV": 0.53, "−0.3 to 0 eV": 0.5, "0 to 0.3 eV": 0.59, "0 to 1.5 eV": 0.51}, "shares_at_the_fermi_level_percent": {"Sr 4d": 40, "Ga 4p": 36, "Ga 4s": 2, "the rest": 22}, "states_at_the_fermi_level_per_eV_per_atom_of_its_element": {"Sr 4d": 0.69, "Ga 4s": 0.043, "Ga 4p": 0.63}}, "ground_state": {"method": "r²SCAN", "program": "our DFT code", "energy_above_hull_meV_per_atom": 52, "magnetic_order": "none"}, "notes_on_the_results": {"notes": ["Within 1.5 eV of the Fermi level the density of states, per eV and atom and averaged over about 0.1 eV, is highest (0.65) at +0.25 eV. It stays above half of that from −2.23 to +1.43 eV, which reaches beyond those 1.5 eV. Within 1.5 eV of the Fermi level it is lowest (0.32) at the upper end of that range."]}, "run_times": {"this_property": ["Our DFT code, r²SCAN single point with density of states, 2 runs (7 atoms, 405 k-points, 2,560-point k-mesh for the density of states): 27 to 34 s each on 16 vCPUs (AMD EPYC).", "Of these, the runs added for the analysis of the shells (methods run: r²SCAN) used 9.1 vCPU-minutes.", "Of these, the runs added for the analysis of the Fermi level (methods run: r²SCAN) used 7.2 vCPU-minutes.", "A calculation may also rest on runs that weren't added for it."]}}